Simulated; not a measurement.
{"formula": "La2Ti2O7", "space_group": "C2/m", "property": "Seebeck coefficient against doping and temperature", "of": {"carriers": "holes"}, "method": {"name": "Boltzmann equation at a constant relaxation time, on r²SCAN's bands with spin–orbit coupling", "program": "The DFT code and BoltzTraP2 26.3.1", "known_error": "In our only tests with gaps over 1 eV in r²SCAN, on three oxides and TiCoSb, whose gaps reach 2.2 eV, it fell short of all 14 measured coefficients, typically by a third."}, "notes": ["BoltzTraP2 interpolated the bands from 182 k-points that symmetry leaves distinct, and misses further points near the edges by about 3 meV.", "Each mass is that of one parabolic band with as many holes and the same conductivity or Seebeck coefficient.", "The values without an axis are for grains of all orientations side by side. In so low a symmetry the axes are the conductivity's principal ones, which are found anew at each doping and temperature.", "While one sign of carrier conducts, the coefficient depends on how the relaxation time changes with energy, and not on its length. The second set of values has scattering in proportion to the density of states, which in doped crystals missed measurements by more, nearly always falling short, and sometimes had the wrong sign.", "Doping only moves the Fermi level in the static crystal's bands, which is crude at 10²¹ per cm³. Phonon drag and polarons are left out, and whether the crystal can be so doped or so heated isn't calculated.", "The remaining notes are on the crystal's structure and ground state.", "In a wide-gap oxide of Ti, V, Nb, Ta, Mo or W, the gap in r²SCAN is typically 0 to 15% below the measured edge of absorption, by our tests."], "caution": "Some of these results are doubtful; see the notes after them.", "structure": {"cell": {"a": 7.484, "b": 9.592, "c": 5.157, "beta": 101.18}, "sites": [["La", "4g", 0, 0.3005, 0], ["Ti", "4i", 0.2292, 0, 0.418], ["O", "2c", 0, 0, 0.5], ["O", "4i", 0.3955, 0, 0.725], ["O", "8j", 0.2437, 0.1552, 0.2221]], "relaxed_in": "r²SCAN", "starting_structure": "a calculated one from the Alexandria database"}, "values": {"net_doping_per_cm3": [1e+18, 1e+19, 1e+20, 1e+21], "seebeck_coefficient_microvolt_per_K": {"300 K": [700, 502, 308, 132], "600 K": [794, 596, 398, 206], "900 K": [844, 645, 447, 252]}, "seebeck_coefficient_with_scattering_by_density_of_states_microvolt_per_K": {"300 K": [591, 394, 208, 63], "600 K": [716, 517, 321, 136], "900 K": [781, 582, 385, 192]}, "seebeck_coefficient_by_axis_microvolt_per_K": {"best conducting": {"300 K": [700, 502, 308, 131], "600 K": [790, 591, 393, 200], "900 K": [835, 637, 439, 243]}, "second": {"300 K": [714, 516, 320, 135], "600 K": [798, 600, 402, 209], "900 K": [846, 647, 449, 254]}, "third": {"300 K": [674, 476, 285, 129], "600 K": [800, 602, 406, 220], "900 K": [864, 666, 468, 275]}}, "conductivity_over_relaxation_time_1e18_per_ohm_m_s": {"300 K": [0.011, 0.11, 1.0, 8.6], "600 K": [0.0062, 0.062, 0.61, 5.5], "900 K": [0.0042, 0.042, 0.42, 3.9]}, "conductivity_over_relaxation_time_by_axis_1e18_per_ohm_m_s": {"best conducting": {"300 K": [0.017, 0.17, 1.6, 14], "600 K": [0.0097, 0.097, 0.96, 8.5], "900 K": [0.0064, 0.064, 0.64, 5.9]}, "second": {"300 K": [0.0095, 0.095, 0.94, 8.1], "600 K": [0.0059, 0.059, 0.58, 5.2], "900 K": [0.0041, 0.041, 0.41, 3.8]}, "third": {"300 K": [0.0056, 0.055, 0.52, 3.7], "600 K": [0.003, 0.03, 0.3, 2.6], "900 K": [0.0022, 0.022, 0.22, 2.1]}}, "fermi_level_below_the_valence_band_top_eV": {"300 K": [-0.14, -0.08, -0.02, 0.06], "600 K": [-0.36, -0.24, -0.12, 0.01], "900 K": [-0.6, -0.42, -0.25, -0.06]}, "conductivity_mass_in_electron_masses": {"300 K": [2.7, 2.7, 2.7, 3.3], "600 K": [4.5, 4.5, 4.6, 5.2], "900 K": [6.6, 6.6, 6.7, 7.2]}, "seebeck_mass_in_electron_masses": {"300 K": [4.9, 5.0, 5.0, 5.1], "600 K": [5.1, 5.1, 5.1, 5.1], "900 K": [5.0, 5.0, 5.0, 5.0]}, "highest_power_factor_over_relaxation_time_1e10_W_per_m_K2_s": {"300 K": 16, "600 K": 23, "900 K": 25}, "doping_at_that_power_factor_per_cm3": {"300 K": 6e+20, "600 K": 1e+21, "900 K": 1e+21}, "seebeck_coefficient_at_that_power_factor_microvolt_per_K": {"300 K": 167, "600 K": 206, "900 K": 252}, "gap_of_these_bands_eV": 4.57}, "ground_state": {"method": "r²SCAN", "program": "dft", "energy_above_hull_meV_per_atom": 88, "magnetic_order": "none"}, "notes_on_the_results": {"notes": ["The bands have a gap of 4.57 eV, against a gap of 4.58 eV without spin–orbit coupling. r²SCAN puts empty f bands too low and filled ones too high, so these results would be unreliable if the narrow f bands of La lay near a band edge, which this calculation doesn't tell.", "Within 0.3 eV of their top, the valence bands have maxima at the zone-boundary point k = (0, 1, 0.5) (one valley), at a point near k = (0, 0.47, 0) (2 valleys, 0.02 eV lower), at a point near k = (0.17, 1, −0.28) (2 valleys, 0.15 eV lower), at a point near k = (0.23, 0, 0) (2 valleys, 0.15 eV lower) and further off at other points. Here k is in the reciprocal axes of the conventional cell. Valleys with a barrier of under 15 meV between them count as one.", "The highest power factor is sought among the dopings of 10¹⁷ to 10²¹ per cm³ that give the coefficient the carriers' own sign, and leave the Fermi level within 0.5 eV of the gap. At 600 and 900 K it is still rising at one of those limits.", "The remaining notes are on the crystal's structure and ground state.", "The crystal lies 88 meV per atom above another structure of this formula, a measured one (COD 1001022) in space group P2_1."]}, "run_times": {"this_property": ["r²SCAN+SOC single point with band energies, 2 runs (11 atoms, 48 k-points): 15 s (bands at 146 k-points) and 20 s (bands at 76 k-points) on 16 vCPUs.", "BoltzTraP2, band interpolation and Boltzmann transport (11 atoms, 17 bands, 182 irreducible k-points): 7 s on 4 vCPUs (Intel Xeon).", "BoltzTraP2, band interpolation and search for valleys (11 atoms, 17 bands, 182 irreducible k-points): 2 s on 4 vCPUs (Intel Xeon).", "Together these used 9.9 vCPU-minutes."]}}